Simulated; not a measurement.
{"material": "amorphous Zr₀.₇Si₀.₃O₂ on 4H-SiC", "family": "amorphous insulators on GaN and silicon carbide", "design": {"channel": "4H-SiC", "host": "Zr", "guest": "Si", "share": 0.3, "nitrogen": 0}, "what": "one periodic stack of amorphous Zr₀.₇Si₀.₃O₂ and 4H-SiC(0001), with two interfaces", "formula": "Zr23C120H24O78Si130", "method": "Quenched from the melt with the learned potential PET-MAD, and partly relaxed in r²SCAN with the channel's inner planes held. The barriers use this stack's line-up, HSE06 edges for the channel, and dielectric-dependent PBE0 edges for the vibrating glass. The channel is two mirrored halves, whose backs are capped with hydrogen and face each other across a gap.", "check_against_measurements": {"summary": "Barriers for holes were compared with 18 photoemission values from three groups, mostly of simple oxides on GaN. A change of insulator within one group's values was 0.63 eV off, against 1.03 eV for predicting no change, but among the metal oxides alone it was hardly better than predicting no change. Barriers for electrons failed the same check (1.6 eV off, no better than no change), and oxynitrides, the interface's own dipole and the other properties are unchecked.", "properties": {"barrier for holes": {"bar": "missed, with an error in a change of 0.63 eV, where 0.5 was allowed and predicting no change gives 1.03", "least_change_taken_as_resolved": "0.65 eV"}}, "failed": {"barrier for electrons": "an error in a change of 1.63 eV, against a bar of 0.50 and 1.60 for predicting no change"}}, "known_limit": "Against 12 measured cases on GaN and SiC, ten of this method's conduction edges were within about 0.8 eV, as often high as low. MgO's was about 3 eV too low, and that of an oxide of Al and Ti 1.5 eV too high. So a change in the barrier for electrons between insulators was no better than predicting none.", "caveats": ["By our own rule, a cell is partly crystallised if its cations' strongest Bragg peak is over half a perfect crystal's. Glassy ones have 0.15 to 0.4 of it, and some lie between.", "The hybrid's gaps of these glasses can miss those of real films by about 2 eV either way. Silica's is 9.9 eV against a measured 8.9 (Afanas'ev and Stesmans, 2000), and MgO's barriers on GaN are 2.3 eV for holes and 0.1 for electrons, against a measured 1.2 and 2.8 (Supardan and colleagues, 2019)."], "quench_ps": 13.8, "partly_crystallised": false, "strongest_bragg_peak_of_the_cations": 0.302, "barriers_ev": {"electrons": 0.946, "holes": 2.139}, "r2scan_gap_at_one_k_point_ev": 1.733, "largest_force_left_ev_angstrom": 0.072, "structure_from_learned_potential": {"lattice_angstrom": [[9.228, 5.328, 0.0], [-9.228, 5.328, 0.0], [0.0, 0.0, 44.808]], "sites_fractional": [["Si", 0.0088, 0.5078, 0.6114], ["Si", 0.1705, 0.8379, 0.6116], ["Si", 0.0046, 0.0094, 0.6128], ["Si", 0.1685, 0.3337, 0.611], ["Si", 0.3368, 0.6757, 0.6124], ["Si", 0.3318, 0.1685, 0.6142], ["Si", 0.4961, 0.5015, 0.6129], ["Si", 0.6701, 0.8397, 0.6116], ["Si", 0.5073, 0.005, 0.6123], ["Si", 0.6657, 0.3351, 0.6121], ["Si", 0.8361, 0.6711, 0.6041], ["Si", 0.836, 0.1745, 0.6113], ["C", 0.1703, 0.6725, 0.5969], ["C", 0.338, 0.0046, 0.5989], ["C", 0.1699, 0.1694, 0.5969], ["C", 0.334, 0.5053, 0.5982], ["C", 0.5039, 0.8379, 0.5972], ["C", 0.4995, 0.3366, 0.599], ["C", 0.6667, 0.6684, 0.5984], ["C", 0.8362, 0.0056, 0.5982], ["C", 0.6689, 0.1718, 0.597], ["C", 0.8363, 0.5029, 0.5985], ["C", 0.0024, 0.839, 0.5979], ["C", 0.0033, 0.3388, 0.5972], ["Si", 0.1679, 0.6675, 0.5553], ["Si", 0.3347, 0.0011, 0.5562], ["Si", 0.1674, 0.1672, 0.5555], ["Si", 0.3331, 0.5006, 0.5559], ["Si", 0.5004, 0.8345, 0.5555], ["Si", 0.4987, 0.333, 0.5562], ["Si", 0.6657, 0.6666, 0.555], ["Si", 0.8339, 0.0017, 0.5558], ["Si", 0.6664, 0.1669, 0.5554], ["Si", 0.8338, 0.4996, 0.555], ["Si", 0.0011, 0.8351, 0.5549], ["Si", 0.0008, 0.3341, 0.5554], ["C", 0.1667, 0.5, 0.5415], ["C", 0.3333, 0.8333, 0.5415], ["C", 0.1667, 1.0, 0.5415], ["C", 0.3333, 0.3333, 0.5415], ["C", 0.5, 0.6667, 0.5415], ["C", 0.5, 0.1667, 0.5415], ["C", 0.6667, 0.5, 0.5415], ["C", 0.8333, 0.8333, 0.5415], ["C", 0.6667, 1.0, 0.5415], ["C", 0.8333, 0.3333, 0.5415], ["C", 0.0, 0.6667, 0.5415], ["C", 0.0, 0.1667, 0.5415], ["Si", 0.1667, 0.5, 0.4992], ["Si", 0.3333, 0.8333, 0.4992], ["Si", 0.1667, 1.0, 0.4992], ["Si", 0.3333, 0.3333, 0.4992], ["Si", 0.5, 0.6667, 0.4992], ["Si", 0.5, 0.1667, 0.4992], ["Si", 0.6667, 0.5, 0.4992], ["Si", 0.8333, 0.8333, 0.4992], ["Si", 0.6667, 1.0, 0.4992], ["Si", 0.8333, 0.3333, 0.4992], ["Si", 0.0, 0.6667, 0.4992], ["Si", 0.0, 0.1667, 0.4992], ["C", 0.1667, 0.6667, 0.4851], ["C", 0.3333, 0.0, 0.4851], ["C", 0.1667, 0.1667, 0.4851], ["C", 0.3333, 0.5, 0.4851], ["C", 0.5, 0.8333, 0.4851], ["C", 0.5, 0.3333, 0.4851], ["C", 0.6667, 0.6667, 0.4851], ["C", 0.8333, 0.0, 0.4851], ["C", 0.6667, 0.1667, 0.4851], ["C", 0.8333, 0.5, 0.4851], ["C", 0.0, 0.8333, 0.4851], ["C", 0.0, 0.3333, 0.4851], ["Si", 0.1667, 0.6667, 0.443], ["Si", 0.3333, 0.0, 0.443], ["Si", 0.1667, 0.1667, 0.443], ["Si", 0.3333, 0.5, 0.443], ["Si", 0.5, 0.8333, 0.443], ["Si", 0.5, 0.3333, 0.443], ["Si", 0.6667, 0.6667, 0.443], ["Si", 0.8333, 0.0, 0.443], ["Si", 0.6667, 0.1667, 0.443], ["Si", 0.8333, 0.5, 0.443], ["Si", 0.0, 0.8333, 0.443], ["Si", 0.0, 0.3333, 0.443], ["C", 1.0, 0.5, 0.4291], ["C", 0.1667, 0.8333, 0.4291], ["C", 0.0, 0.0, 0.4291], ["C", 0.1667, 0.3333, 0.4291], ["C", 0.3333, 0.6667, 0.4291], ["C", 0.3333, 0.1667, 0.4291], ["C", 0.5, 0.5, 0.4291], ["C", 0.6667, 0.8333, 0.4291], ["C", 0.5, 1.0, 0.4291], ["C", 0.6667, 0.3333, 0.4291], ["C", 0.8333, 0.6667, 0.4291], ["C", 0.8333, 0.1667, 0.4291], ["Si", 1.0, 0.5, 0.3868], ["Si", 0.1667, 0.8333, 0.3868], ["Si", 0.0, 0.0, 0.3868], ["Si", 0.1667, 0.3333, 0.3868], ["Si", 0.3333, 0.6667, 0.3868], ["Si", 0.3333, 0.1667, 0.3868], ["Si", 0.5, 0.5, 0.3868], ["Si", 0.6667, 0.8333, 0.3868], ["Si", 0.5, 1.0, 0.3868], ["Si", 0.6667, 0.3333, 0.3868], ["Si", 0.8333, 0.6667, 0.3868], ["Si", 0.8333, 0.1667, 0.3868], ["C", 0.1667, 0.6667, 0.3727], ["C", 0.3333, 0.0, 0.3727], ["C", 0.1667, 0.1667, 0.3727], ["C", 0.3333, 0.5, 0.3727], ["C", 0.5, 0.8333, 0.3727], ["C", 0.5, 0.3333, 0.3727], ["C", 0.6667, 0.6667, 0.3727], ["C", 0.8333, 0.0, 0.3727], ["C", 0.6667, 0.1667, 0.3727], ["C", 0.8333, 0.5, 0.3727], ["C", 0.0, 0.8333, 0.3727], ["C", 0.0, 0.3333, 0.3727], ["H", 0.1667, 0.6667, 0.3489], ["H", 0.3333, 0.0, 0.3489], ["H", 0.1667, 0.1667, 0.3489], ["H", 0.3333, 0.5, 0.3489], ["H", 0.5, 0.8333, 0.3489], ["H", 0.5, 0.3333, 0.3489], ["H", 0.6667, 0.6667, 0.3489], ["H", 0.8333, 0.0, 0.3489], ["H", 0.6667, 0.1667, 0.3489], ["H", 0.8333, 0.5, 0.3489], ["H", 0.0, 0.8333, 0.3489], ["H", 0.0, 0.3333, 0.3489], ["Si", 0.9991, 0.5008, 0.0004], ["Si", 0.1682, 0.8352, 0.0004], ["Si", 0.9989, 0.0003, 0.9983], ["Si", 0.1634, 0.3317, 0.998], ["Si", 0.3326, 0.6682, 0.0006], ["Si", 0.3323, 0.1716, 0.9984], ["Si", 0.5023, 0.5018, 0.9999], ["Si", 0.6633, 0.832, 0.9999], ["Si", 0.4985, 0.0005, 0.0004], ["Si", 0.6626, 0.3334, 0.9984], ["Si", 0.8357, 0.6695, 0.0005], ["Si", 0.8331, 0.1702, 0.0003], ["C", 0.1661, 0.6679, 0.0145], ["C", 0.3334, 0.0043, 0.0136], ["C", 0.1645, 0.1668, 0.0129], ["C", 0.3317, 0.4997, 0.0126], ["C", 0.4993, 0.8341, 0.0146], ["C", 0.4983, 0.3341, 0.0139], ["C", 0.6675, 0.6687, 0.0142], ["C", 0.8321, 0.0001, 0.0129], ["C", 0.665, 0.1677, 0.0133], ["C", 0.8309, 0.4994, 0.0135], ["C", 0.0027, 0.837, 0.0138], ["C", 0.0003, 0.3343, 0.0142], ["Si", 0.1665, 0.6669, 0.0564], ["Si", 0.3333, 0.0012, 0.0559], ["Si", 0.1662, 0.1666, 0.0555], ["Si", 0.3326, 0.4995, 0.0556], ["Si", 0.5, 0.8335, 0.0564], ["Si", 0.4996, 0.3332, 0.0559], ["Si", 0.6667, 0.667, 0.0562], ["Si", 0.8334, 1.0, 0.0557], ["Si", 0.6662, 0.167, 0.0559], ["Si", 0.8325, 0.4995, 0.0558], ["Si", 0.0009, 0.8345, 0.056], ["Si", 0.0004, 0.3334, 0.0561], ["C", 0.1667, 0.5, 0.0701], ["C", 0.3333, 0.8333, 0.0701], ["C", 0.1667, 1.0, 0.0701], ["C", 0.3333, 0.3333, 0.0701], ["C", 0.5, 0.6667, 0.0701], ["C", 0.5, 0.1667, 0.0701], ["C", 0.6667, 0.5, 0.0701], ["C", 0.8333, 0.8333, 0.0701], ["C", 0.6667, 1.0, 0.0701], ["C", 0.8333, 0.3333, 0.0701], ["C", 0.0, 0.6667, 0.0701], ["C", 0.0, 0.1667, 0.0701], ["Si", 0.1667, 0.5, 0.1124], ["Si", 0.3333, 0.8333, 0.1124], ["Si", 0.1667, 1.0, 0.1124], ["Si", 0.3333, 0.3333, 0.1124], ["Si", 0.5, 0.6667, 0.1124], ["Si", 0.5, 0.1667, 0.1124], ["Si", 0.6667, 0.5, 0.1124], ["Si", 0.8333, 0.8333, 0.1124], ["Si", 0.6667, 1.0, 0.1124], ["Si", 0.8333, 0.3333, 0.1124], ["Si", 0.0, 0.6667, 0.1124], ["Si", 0.0, 0.1667, 0.1124], ["C", 0.1667, 0.6667, 0.1265], ["C", 0.3333, 0.0, 0.1265], ["C", 0.1667, 0.1667, 0.1265], ["C", 0.3333, 0.5, 0.1265], ["C", 0.5, 0.8333, 0.1265], ["C", 0.5, 0.3333, 0.1265], ["C", 0.6667, 0.6667, 0.1265], ["C", 0.8333, 0.0, 0.1265], ["C", 0.6667, 0.1667, 0.1265], ["C", 0.8333, 0.5, 0.1265], ["C", 0.0, 0.8333, 0.1265], ["C", 0.0, 0.3333, 0.1265], ["Si", 0.1667, 0.6667, 0.1686], ["Si", 0.3333, 0.0, 0.1686], ["Si", 0.1667, 0.1667, 0.1686], ["Si", 0.3333, 0.5, 0.1686], ["Si", 0.5, 0.8333, 0.1686], ["Si", 0.5, 0.3333, 0.1686], ["Si", 0.6667, 0.6667, 0.1686], ["Si", 0.8333, 0.0, 0.1686], ["Si", 0.6667, 0.1667, 0.1686], ["Si", 0.8333, 0.5, 0.1686], ["Si", 0.0, 0.8333, 0.1686], ["Si", 0.0, 0.3333, 0.1686], ["C", 1.0, 0.5, 0.1825], ["C", 0.1667, 0.8333, 0.1825], ["C", 0.0, 0.0, 0.1825], ["C", 0.1667, 0.3333, 0.1825], ["C", 0.3333, 0.6667, 0.1825], ["C", 0.3333, 0.1667, 0.1825], ["C", 0.5, 0.5, 0.1825], ["C", 0.6667, 0.8333, 0.1825], ["C", 0.5, 1.0, 0.1825], ["C", 0.6667, 0.3333, 0.1825], ["C", 0.8333, 0.6667, 0.1825], ["C", 0.8333, 0.1667, 0.1825], ["Si", 1.0, 0.5, 0.2248], ["Si", 0.1667, 0.8333, 0.2248], ["Si", 0.0, 0.0, 0.2248], ["Si", 0.1667, 0.3333, 0.2248], ["Si", 0.3333, 0.6667, 0.2248], ["Si", 0.3333, 0.1667, 0.2248], ["Si", 0.5, 0.5, 0.2248], ["Si", 0.6667, 0.8333, 0.2248], ["Si", 0.5, 1.0, 0.2248], ["Si", 0.6667, 0.3333, 0.2248], ["Si", 0.8333, 0.6667, 0.2248], ["Si", 0.8333, 0.1667, 0.2248], ["C", 0.1667, 0.6667, 0.2388], ["C", 0.3333, 0.0, 0.2388], ["C", 0.1667, 0.1667, 0.2388], ["C", 0.3333, 0.5, 0.2388], ["C", 0.5, 0.8333, 0.2388], ["C", 0.5, 0.3333, 0.2388], ["C", 0.6667, 0.6667, 0.2388], ["C", 0.8333, 0.0, 0.2388], ["C", 0.6667, 0.1667, 0.2388], ["C", 0.8333, 0.5, 0.2388], ["C", 0.0, 0.8333, 0.2388], ["C", 0.0, 0.3333, 0.2388], ["H", 0.1667, 0.6667, 0.2627], ["H", 0.3333, 0.0, 0.2627], ["H", 0.1667, 0.1667, 0.2627], ["H", 0.3333, 0.5, 0.2627], ["H", 0.5, 0.8333, 0.2627], ["H", 0.5, 0.3333, 0.2627], ["H", 0.6667, 0.6667, 0.2627], ["H", 0.8333, 0.0, 0.2627], ["H", 0.6667, 0.1667, 0.2627], ["H", 0.8333, 0.5, 0.2627], ["H", 0.0, 0.8333, 0.2627], ["H", 0.0, 0.3333, 0.2627], ["O", 0.1505, 0.3195, 0.9612], ["O", 0.3353, 0.3916, 0.8361], ["O", 0.6692, 0.3319, 0.648], ["O", 0.4321, 0.4877, 0.7566], ["Zr", 0.7838, 0.0102, 0.9331], ["O", 0.4868, 0.5112, 0.649], ["O", 0.1573, 0.231, 0.8766], ["O", 0.6896, 0.5609, 0.9177], ["Zr", 0.5201, 0.3296, 0.9285], ["Zr", 0.1579, 0.7013, 0.6797], ["Zr", 0.4567, 0.4532, 0.8019], ["O", 0.3581, 0.1093, 0.8298], ["O", 0.6748, 0.0108, 0.7042], ["Si", 0.7612, 0.348, 0.8771], ["Zr", 0.1106, 0.7278, 0.7751], ["O", 0.0514, 0.0321, 0.8318], ["O", 0.3614, 0.8559, 0.6966], ["O", 0.0209, 0.1907, 0.7006], ["Zr", 0.1595, 0.1474, 0.9289], ["O", 0.9657, 0.4795, 0.7771], ["O", 0.19, 0.8569, 0.8624], ["O", 0.6549, 0.8293, 0.9628], ["O", 0.0633, 0.9599, 0.9051], ["O", 0.9271, 0.7608, 0.7537], ["Zr", 0.4848, 0.3385, 0.7321], ["O", 0.3926, 0.4209, 0.9146], ["O", 0.0065, 0.6605, 0.9066], ["O", 0.459, 0.6697, 0.813], ["O", 0.6094, 0.3051, 0.8921], ["O", 0.4781, 0.9781, 0.9636], ["O", 0.5135, 0.5079, 0.9638], ["O", 0.4233, 0.0322, 0.7725], ["Zr", 0.9123, 0.7594, 0.9242], ["O", 0.1609, 0.3216, 0.6473], ["O", 0.3371, 0.6904, 0.9637], ["O", 0.9735, 0.6717, 0.6985], ["O", 0.8408, 0.1968, 0.6476], ["O", 0.0761, 0.3329, 0.7523], ["O", 0.3325, 0.1558, 0.9039], ["Zr", 0.3798, 0.0018, 0.7289], ["O", 0.9805, 0.2667, 0.8124], ["O", 0.019, 0.9406, 0.7037], ["Si", 0.2919, 0.6354, 0.8173], ["Si", 0.0453, 0.3787, 0.785], ["O", 0.5474, 0.1887, 0.7119], ["O", 0.8334, 0.1757, 0.9636], ["O", 0.5348, 0.909, 0.8517], ["Zr", 0.0209, 0.3468, 0.6747], ["O", 0.7921, 0.9981, 0.8624], ["O", 0.0038, 0.497, 0.9644], ["O", 0.6491, 0.0312, 0.9059], ["Zr", 0.1814, 0.6993, 0.8859], ["O", 0.7796, 0.2225, 0.7634], ["O", 0.6629, 0.8311, 0.6476], ["Zr", 0.9424, 0.9028, 0.7892], ["O", 0.3186, 0.1655, 0.6502], ["O", 0.5354, 0.0122, 0.6489], ["O", 0.852, 0.302, 0.7025], ["Zr", 0.6236, 0.7814, 0.8436], ["O", 0.997, 0.9988, 0.961], ["Si", 0.7905, 0.5416, 0.8241], ["Zr", 0.225, 0.0523, 0.8655], ["O", 0.4649, 0.6443, 0.6996], ["O", 0.2439, 0.7491, 0.8078], ["O", 0.6481, 0.5654, 0.8254], ["O", 0.7322, 0.2042, 0.857], ["O", 0.6435, 0.3235, 0.9624], ["O", 0.1792, 0.5016, 0.9052], ["Zr", 0.6718, 0.1951, 0.6783], ["O", 0.8792, 0.3635, 0.9012], ["O", 0.2125, 0.4919, 0.7954], ["O", 0.9277, 0.6829, 0.8087], ["O", 0.3894, 0.2523, 0.7815], ["O", 0.7676, 0.8499, 0.8119], ["Zr", 0.8612, 0.1383, 0.7328], ["O", 0.2974, 0.1308, 0.7202], ["O", 0.341, 0.6996, 0.6484], ["O", 0.1898, 0.8351, 0.9634], ["Si", 0.3352, 0.0856, 0.7944], ["O", 0.5127, 0.6489, 0.8804], ["Zr", 0.1602, 0.1277, 0.6826], ["O", 0.2443, 0.6676, 0.7517], ["Si", 0.7773, 0.368, 0.7723], ["O", 0.2416, 0.5919, 0.8518], ["O", 0.0249, 0.5182, 0.6479], ["O", 0.1663, 0.8408, 0.7332], ["Si", 0.6632, 0.0406, 0.87], ["O", 0.3284, 0.1841, 0.9614], ["Zr", 0.0123, 0.3718, 0.9328], ["Zr", 0.3104, 0.4587, 0.8774], ["O", 0.0175, 0.0181, 0.6481], ["O", 0.8262, 0.4951, 0.8564], ["Si", 0.4668, 0.5027, 0.6848], ["O", 0.3193, 0.3688, 0.7], ["O", 0.8535, 0.6874, 0.9649], ["O", 0.7293, 0.3891, 0.8055], ["O", 0.9073, 0.021, 0.7603], ["Si", 0.3347, 0.8343, 0.9502], ["Zr", 0.5703, 0.6435, 0.9266], ["Zr", 0.9878, 0.1563, 0.8482], ["O", 0.3341, 0.8233, 0.9149], ["Si", 0.0034, 0.8038, 0.7206], ["O", 0.1599, 0.8298, 0.6473], ["Zr", 0.2733, 0.5176, 0.7354], ["Zr", 0.5302, 0.8378, 0.678], ["O", 0.1627, 0.5241, 0.698], ["O", 0.5904, 0.4807, 0.7001], ["O", 0.9736, 0.1662, 0.9168], ["O", 0.6833, 0.4103, 0.7513], ["O", 0.165, 0.9541, 0.7871], ["O", 0.7648, 0.828, 0.9127]]}, "structure_after_r2scan": {"lattice_angstrom": [[9.228, 5.328, 0.0], [-9.228, 5.328, 0.0], [0.0, 0.0, 44.808]], "sites_fractional": [["Si", 0.0071, 0.5034, 0.6114], ["Si", 0.1691, 0.8337, 0.6119], ["Si", 0.0033, 0.0049, 0.6127], ["Si", 0.1676, 0.3298, 0.6111], ["Si", 0.3354, 0.671, 0.6122], ["Si", 0.3311, 0.1649, 0.6141], ["Si", 0.4964, 0.4978, 0.6127], ["Si", 0.6691, 0.8355, 0.6115], ["Si", 0.5054, 0.0006, 0.6125], ["Si", 0.6644, 0.3312, 0.6124], ["Si", 0.8351, 0.6679, 0.6047], ["Si", 0.8341, 0.1698, 0.6111], ["C", 0.169, 0.6688, 0.597], ["C", 0.3366, 0.001, 0.5991], ["C", 0.1689, 0.1661, 0.5969], ["C", 0.3336, 0.5016, 0.5984], ["C", 0.5025, 0.8342, 0.5973], ["C", 0.4991, 0.3333, 0.599], ["C", 0.6659, 0.6652, 0.5982], ["C", 0.8352, 0.002, 0.5982], ["C", 0.6673, 0.168, 0.5972], ["C", 0.835, 0.4996, 0.5987], ["C", 0.0017, 0.8356, 0.5979], ["C", 0.0021, 0.335, 0.5973], ["Si", 0.1678, 0.667, 0.5554], ["Si", 0.3345, 0.0004, 0.5563], ["Si", 0.1672, 0.1667, 0.5556], ["Si", 0.333, 0.4999, 0.5559], ["Si", 0.5002, 0.834, 0.5556], ["Si", 0.4986, 0.3323, 0.5563], ["Si", 0.6657, 0.6661, 0.5549], ["Si", 0.8337, 0.001, 0.5558], ["Si", 0.6659, 0.1662, 0.5555], ["Si", 0.8335, 0.4993, 0.555], ["Si", 0.0008, 0.8344, 0.5549], ["Si", 0.0007, 0.3336, 0.5554], ["C", 0.1667, 0.5, 0.5415], ["C", 0.3333, 0.8333, 0.5415], ["C", 0.1667, 1.0, 0.5415], ["C", 0.3333, 0.3333, 0.5415], ["C", 0.5, 0.6667, 0.5415], ["C", 0.5, 0.1667, 0.5415], ["C", 0.6667, 0.5, 0.5415], ["C", 0.8333, 0.8333, 0.5415], ["C", 0.6667, 1.0, 0.5415], ["C", 0.8333, 0.3333, 0.5415], ["C", 0.0, 0.6667, 0.5415], ["C", 0.0, 0.1667, 0.5415], ["Si", 0.1667, 0.5, 0.4992], ["Si", 0.3333, 0.8333, 0.4992], ["Si", 0.1667, 1.0, 0.4992], ["Si", 0.3333, 0.3333, 0.4992], ["Si", 0.5, 0.6667, 0.4992], ["Si", 0.5, 0.1667, 0.4992], ["Si", 0.6667, 0.5, 0.4992], ["Si", 0.8333, 0.8333, 0.4992], ["Si", 0.6667, 1.0, 0.4992], ["Si", 0.8333, 0.3333, 0.4992], ["Si", 0.0, 0.6667, 0.4992], ["Si", 0.0, 0.1667, 0.4992], ["C", 0.1667, 0.6667, 0.4851], ["C", 0.3333, 0.0, 0.4851], ["C", 0.1667, 0.1667, 0.4851], ["C", 0.3333, 0.5, 0.4851], ["C", 0.5, 0.8333, 0.4851], ["C", 0.5, 0.3333, 0.4851], ["C", 0.6667, 0.6667, 0.4851], ["C", 0.8333, 0.0, 0.4851], ["C", 0.6667, 0.1667, 0.4851], ["C", 0.8333, 0.5, 0.4851], ["C", 0.0, 0.8333, 0.4851], ["C", 0.0, 0.3333, 0.4851], ["Si", 0.1667, 0.6667, 0.443], ["Si", 0.3333, 0.0, 0.443], ["Si", 0.1667, 0.1667, 0.443], ["Si", 0.3333, 0.5, 0.443], ["Si", 0.5, 0.8333, 0.443], ["Si", 0.5, 0.3333, 0.443], ["Si", 0.6667, 0.6667, 0.443], ["Si", 0.8333, 0.0, 0.443], ["Si", 0.6667, 0.1667, 0.443], ["Si", 0.8333, 0.5, 0.443], ["Si", 0.0, 0.8333, 0.443], ["Si", 0.0, 0.3333, 0.443], ["C", 1.0, 0.5, 0.4291], ["C", 0.1667, 0.8333, 0.4291], ["C", 0.0, 0.0, 0.4291], ["C", 0.1667, 0.3333, 0.4291], ["C", 0.3333, 0.6667, 0.4291], ["C", 0.3333, 0.1667, 0.4291], ["C", 0.5, 0.5, 0.4291], ["C", 0.6667, 0.8333, 0.4291], ["C", 0.5, 1.0, 0.4291], ["C", 0.6667, 0.3333, 0.4291], ["C", 0.8333, 0.6667, 0.4291], ["C", 0.8333, 0.1667, 0.4291], ["Si", 1.0, 0.5, 0.3868], ["Si", 0.1667, 0.8333, 0.3868], ["Si", 0.0, 0.0, 0.3868], ["Si", 0.1667, 0.3333, 0.3868], ["Si", 0.3333, 0.6667, 0.3868], ["Si", 0.3333, 0.1667, 0.3868], ["Si", 0.5, 0.5, 0.3868], ["Si", 0.6667, 0.8333, 0.3868], ["Si", 0.5, 1.0, 0.3868], ["Si", 0.6667, 0.3333, 0.3868], ["Si", 0.8333, 0.6667, 0.3868], ["Si", 0.8333, 0.1667, 0.3868], ["C", 0.1667, 0.6667, 0.3727], ["C", 0.3333, 0.0, 0.3727], ["C", 0.1667, 0.1667, 0.3727], ["C", 0.3333, 0.5, 0.3727], ["C", 0.5, 0.8333, 0.3727], ["C", 0.5, 0.3333, 0.3727], ["C", 0.6667, 0.6667, 0.3727], ["C", 0.8333, 0.0, 0.3727], ["C", 0.6667, 0.1667, 0.3727], ["C", 0.8333, 0.5, 0.3727], ["C", 0.0, 0.8333, 0.3727], ["C", 0.0, 0.3333, 0.3727], ["H", 0.1667, 0.6667, 0.3489], ["H", 0.3333, 0.0, 0.3489], ["H", 0.1667, 0.1667, 0.3489], ["H", 0.3333, 0.5, 0.3489], ["H", 0.5, 0.8333, 0.3489], ["H", 0.5, 0.3333, 0.3489], ["H", 0.6667, 0.6667, 0.3489], ["H", 0.8333, 0.0, 0.3489], ["H", 0.6667, 0.1667, 0.3489], ["H", 0.8333, 0.5, 0.3489], ["H", 0.0, 0.8333, 0.3489], ["H", 0.0, 0.3333, 0.3489], ["Si", 0.9981, 0.4982, 0.0005], ["Si", 0.1673, 0.8326, 0.0006], ["Si", 0.9975, 0.9981, 0.999], ["Si", 0.1625, 0.3293, 0.9983], ["Si", 0.3315, 0.6661, 0.0009], ["Si", 0.331, 0.1685, 0.9991], ["Si", 0.5014, 0.4994, 0.0001], ["Si", 0.6616, 0.8292, 0.0002], ["Si", 0.4969, 0.9978, 0.0005], ["Si", 0.6617, 0.331, 0.9989], ["Si", 0.835, 0.6675, 0.0007], ["Si", 0.8315, 0.1676, 0.0004], ["C", 0.1648, 0.6654, 0.0146], ["C", 0.3323, 0.0019, 0.0138], ["C", 0.1637, 0.1649, 0.0133], ["C", 0.3312, 0.4979, 0.0125], ["C", 0.4983, 0.8322, 0.0148], ["C", 0.4975, 0.3321, 0.0141], ["C", 0.6668, 0.6664, 0.0142], ["C", 0.8306, 0.9981, 0.0131], ["C", 0.6638, 0.1652, 0.0134], ["C", 0.8304, 0.4977, 0.0135], ["C", 0.0018, 0.8347, 0.0138], ["C", 0.9991, 0.3319, 0.0142], ["Si", 0.1662, 0.6663, 0.0564], ["Si", 0.3331, 0.0008, 0.056], ["Si", 0.166, 0.1663, 0.0557], ["Si", 0.3325, 0.4992, 0.0556], ["Si", 0.4999, 0.8332, 0.0564], ["Si", 0.4995, 0.3329, 0.056], ["Si", 0.6667, 0.6666, 0.0562], ["Si", 0.833, 0.9996, 0.0558], ["Si", 0.6659, 0.1664, 0.0559], ["Si", 0.8324, 0.4992, 0.0558], ["Si", 0.0009, 0.8341, 0.0561], ["Si", 0.0001, 0.3329, 0.0561], ["C", 0.1667, 0.5, 0.0701], ["C", 0.3333, 0.8333, 0.0701], ["C", 0.1667, 1.0, 0.0701], ["C", 0.3333, 0.3333, 0.0701], ["C", 0.5, 0.6667, 0.0701], ["C", 0.5, 0.1667, 0.0701], ["C", 0.6667, 0.5, 0.0701], ["C", 0.8333, 0.8333, 0.0701], ["C", 0.6667, 1.0, 0.0701], ["C", 0.8333, 0.3333, 0.0701], ["C", 0.0, 0.6667, 0.0701], ["C", 0.0, 0.1667, 0.0701], ["Si", 0.1667, 0.5, 0.1124], ["Si", 0.3333, 0.8333, 0.1124], ["Si", 0.1667, 1.0, 0.1124], ["Si", 0.3333, 0.3333, 0.1124], ["Si", 0.5, 0.6667, 0.1124], ["Si", 0.5, 0.1667, 0.1124], ["Si", 0.6667, 0.5, 0.1124], ["Si", 0.8333, 0.8333, 0.1124], ["Si", 0.6667, 1.0, 0.1124], ["Si", 0.8333, 0.3333, 0.1124], ["Si", 0.0, 0.6667, 0.1124], ["Si", 0.0, 0.1667, 0.1124], ["C", 0.1667, 0.6667, 0.1265], ["C", 0.3333, 0.0, 0.1265], ["C", 0.1667, 0.1667, 0.1265], ["C", 0.3333, 0.5, 0.1265], ["C", 0.5, 0.8333, 0.1265], ["C", 0.5, 0.3333, 0.1265], ["C", 0.6667, 0.6667, 0.1265], ["C", 0.8333, 0.0, 0.1265], ["C", 0.6667, 0.1667, 0.1265], ["C", 0.8333, 0.5, 0.1265], ["C", 0.0, 0.8333, 0.1265], ["C", 0.0, 0.3333, 0.1265], ["Si", 0.1667, 0.6667, 0.1686], ["Si", 0.3333, 0.0, 0.1686], ["Si", 0.1667, 0.1667, 0.1686], ["Si", 0.3333, 0.5, 0.1686], ["Si", 0.5, 0.8333, 0.1686], ["Si", 0.5, 0.3333, 0.1686], ["Si", 0.6667, 0.6667, 0.1686], ["Si", 0.8333, 0.0, 0.1686], ["Si", 0.6667, 0.1667, 0.1686], ["Si", 0.8333, 0.5, 0.1686], ["Si", 0.0, 0.8333, 0.1686], ["Si", 0.0, 0.3333, 0.1686], ["C", 1.0, 0.5, 0.1825], ["C", 0.1667, 0.8333, 0.1825], ["C", 0.0, 0.0, 0.1825], ["C", 0.1667, 0.3333, 0.1825], ["C", 0.3333, 0.6667, 0.1825], ["C", 0.3333, 0.1667, 0.1825], ["C", 0.5, 0.5, 0.1825], ["C", 0.6667, 0.8333, 0.1825], ["C", 0.5, 1.0, 0.1825], ["C", 0.6667, 0.3333, 0.1825], ["C", 0.8333, 0.6667, 0.1825], ["C", 0.8333, 0.1667, 0.1825], ["Si", 1.0, 0.5, 0.2248], ["Si", 0.1667, 0.8333, 0.2248], ["Si", 0.0, 0.0, 0.2248], ["Si", 0.1667, 0.3333, 0.2248], ["Si", 0.3333, 0.6667, 0.2248], ["Si", 0.3333, 0.1667, 0.2248], ["Si", 0.5, 0.5, 0.2248], ["Si", 0.6667, 0.8333, 0.2248], ["Si", 0.5, 1.0, 0.2248], ["Si", 0.6667, 0.3333, 0.2248], ["Si", 0.8333, 0.6667, 0.2248], ["Si", 0.8333, 0.1667, 0.2248], ["C", 0.1667, 0.6667, 0.2388], ["C", 0.3333, 0.0, 0.2388], ["C", 0.1667, 0.1667, 0.2388], ["C", 0.3333, 0.5, 0.2388], ["C", 0.5, 0.8333, 0.2388], ["C", 0.5, 0.3333, 0.2388], ["C", 0.6667, 0.6667, 0.2388], ["C", 0.8333, 0.0, 0.2388], ["C", 0.6667, 0.1667, 0.2388], ["C", 0.8333, 0.5, 0.2388], ["C", 0.0, 0.8333, 0.2388], ["C", 0.0, 0.3333, 0.2388], ["H", 0.1667, 0.6667, 0.2627], ["H", 0.3333, 0.0, 0.2627], ["H", 0.1667, 0.1667, 0.2627], ["H", 0.3333, 0.5, 0.2627], ["H", 0.5, 0.8333, 0.2627], ["H", 0.5, 0.3333, 0.2627], ["H", 0.6667, 0.6667, 0.2627], ["H", 0.8333, 0.0, 0.2627], ["H", 0.6667, 0.1667, 0.2627], ["H", 0.8333, 0.5, 0.2627], ["H", 0.0, 0.8333, 0.2627], ["H", 0.0, 0.3333, 0.2627], ["O", 0.1479, 0.3139, 0.9615], ["O", 0.3254, 0.3756, 0.837], ["O", 0.6669, 0.3249, 0.6485], ["O", 0.4237, 0.4689, 0.7559], ["Zr", 0.7842, 0.0015, 0.934], ["O", 0.4909, 0.504, 0.649], ["O", 0.1528, 0.2152, 0.8775], ["O", 0.6866, 0.5514, 0.9179], ["Zr", 0.5149, 0.318, 0.9298], ["Zr", 0.1557, 0.6898, 0.6791], ["Zr", 0.4403, 0.4326, 0.8018], ["O", 0.3495, 0.0908, 0.8304], ["O", 0.6727, 0.9944, 0.7041], ["Si", 0.7549, 0.3354, 0.8776], ["Zr", 0.1001, 0.7058, 0.775], ["O", 0.0426, 0.0139, 0.8328], ["O", 0.3578, 0.8402, 0.6972], ["O", 0.0204, 0.18, 0.7001], ["Zr", 0.1548, 0.1359, 0.9298], ["O", 0.9615, 0.4575, 0.7757], ["O", 0.1798, 0.8407, 0.8634], ["O", 0.652, 0.8231, 0.9631], ["O", 0.0575, 0.946, 0.9061], ["O", 0.9204, 0.7434, 0.7533], ["Zr", 0.4809, 0.322, 0.7325], ["O", 0.3905, 0.4107, 0.9151], ["O", 0.0048, 0.643, 0.9077], ["O", 0.4522, 0.6568, 0.8137], ["O", 0.606, 0.2935, 0.8938], ["O", 0.4757, 0.9742, 0.9637], ["O", 0.5121, 0.5016, 0.9639], ["O", 0.4149, 0.0154, 0.7731], ["Zr", 0.9063, 0.7418, 0.9237], ["O", 0.1589, 0.3147, 0.6473], ["O", 0.3353, 0.6872, 0.9641], ["O", 0.9716, 0.662, 0.6977], ["O", 0.8361, 0.1872, 0.6475], ["O", 0.0755, 0.3138, 0.7522], ["O", 0.3267, 0.1417, 0.905], ["Zr", 0.3751, 0.9855, 0.7294], ["O", 0.9748, 0.2481, 0.812], ["O", 0.0177, 0.9306, 0.7043], ["Si", 0.284, 0.6182, 0.8177], ["Si", 0.0425, 0.3596, 0.7846], ["O", 0.5437, 0.1715, 0.7123], ["O", 0.8318, 0.1708, 0.9636], ["O", 0.5247, 0.8965, 0.8535], ["Zr", 0.0154, 0.3345, 0.6743], ["O", 0.7841, 0.988, 0.8618], ["O", 0.0023, 0.492, 0.9644], ["O", 0.6486, 0.0217, 0.9067], ["Zr", 0.1793, 0.6861, 0.8865], ["O", 0.7751, 0.1984, 0.7625], ["O", 0.6618, 0.8242, 0.6475], ["Zr", 0.9326, 0.8797, 0.7902], ["O", 0.3188, 0.1597, 0.6502], ["O", 0.5308, 0.003, 0.6492], ["O", 0.8473, 0.2858, 0.7025], ["Zr", 0.6121, 0.7701, 0.8448], ["O", 0.9932, 0.9968, 0.9618], ["Si", 0.7806, 0.5133, 0.8228], ["Zr", 0.2188, 0.0372, 0.8667], ["O", 0.4635, 0.6309, 0.6994], ["O", 0.2329, 0.7291, 0.8078], ["O", 0.6339, 0.5274, 0.8222], ["O", 0.7195, 0.1914, 0.8572], ["O", 0.6432, 0.3192, 0.9628], ["O", 0.1773, 0.49, 0.906], ["Zr", 0.6674, 0.1852, 0.678], ["O", 0.8774, 0.3502, 0.9004], ["O", 0.2079, 0.4733, 0.796], ["O", 0.9171, 0.6551, 0.8072], ["O", 0.3748, 0.2318, 0.7818], ["O", 0.7623, 0.8192, 0.8148], ["Zr", 0.8587, 0.1166, 0.7322], ["O", 0.295, 0.117, 0.7202], ["O", 0.3384, 0.6909, 0.6485], ["O", 0.1887, 0.8319, 0.9635], ["Si", 0.3249, 0.0665, 0.795], ["O", 0.5073, 0.6358, 0.8806], ["Zr", 0.1592, 0.1168, 0.6822], ["O", 0.236, 0.6465, 0.7519], ["Si", 0.7731, 0.3427, 0.7722], ["O", 0.2343, 0.575, 0.8522], ["O", 0.0221, 0.5092, 0.648], ["O", 0.1612, 0.826, 0.7337], ["Si", 0.6568, 0.0308, 0.8708], ["O", 0.3258, 0.1784, 0.9621], ["Zr", 0.007, 0.363, 0.9335], ["Zr", 0.3036, 0.4428, 0.8784], ["O", 0.0151, 0.0101, 0.6481], ["O", 0.8158, 0.4809, 0.8566], ["Si", 0.4673, 0.4901, 0.6847], ["O", 0.3182, 0.3554, 0.6992], ["O", 0.8531, 0.6848, 0.9649], ["O", 0.7341, 0.3592, 0.8063], ["O", 0.8955, 0.9979, 0.7614], ["Si", 0.333, 0.8302, 0.9503], ["Zr", 0.5683, 0.6354, 0.9271], ["Zr", 0.9841, 0.1426, 0.8486], ["O", 0.3317, 0.8158, 0.915], ["Si", 0.9998, 0.7912, 0.7206], ["O", 0.1596, 0.8237, 0.6478], ["Zr", 0.2689, 0.5012, 0.7345], ["Zr", 0.5277, 0.8255, 0.6778], ["O", 0.1579, 0.511, 0.6976], ["O", 0.5889, 0.4674, 0.7009], ["O", 0.9718, 0.1577, 0.9171], ["O", 0.6749, 0.3864, 0.7527], ["O", 0.1553, 0.9338, 0.7881], ["O", 0.7614, 0.8179, 0.913]]}, "definitions": "The barrier for holes is the channel's valence edge less the insulator's, and that for electrons is the insulator's conduction edge less the channel's. By our own rule, the glass's valence edge passes over one filled level for every 20 anions, which in oxides usually puts it 0.2 to 0.7 eV under the highest, and with nitrogen can put it further. Its conduction edge passes over up to as many empty levels that are spread over fewer than ten atoms.", "run_times": ["r²SCAN and HSE06 on the channel's crystal (8 atoms): 8 s on 16 vCPUs (Intel Xeon).", "melt, quench and vibrations of the glass with PET-MAD, 6 runs (102 atoms): 1,764 to 1,959 s each on 4 vCPUs (AMD EPYC).", "r²SCAN relaxation of the glass in the DFT code, 6 runs (102 atoms): 129 to 312 s each on 16 vCPUs (AMD EPYC, Intel Xeon).", "levels of the glass in the DFT code, once with HSE06 and twice with dielectric-dependent PBE0, 6 runs (102 atoms): 191 to 314 s each on 16 vCPUs (AMD EPYC, Intel Xeon).", "melt and quench of the insulator on the channel with PET-MAD, 10 runs (279 atoms): 809 to 1,711 s each on 16 vCPUs (AMD EPYC, Intel Xeon).", "r²SCAN relaxation of the stack in the DFT code, 10 runs (375 atoms): 168 to 806 s each on 16 vCPUs (AMD EPYC, Intel Xeon)."]}